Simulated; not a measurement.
{"formula": "WRh2Ir", "space_group": "Cmcm", "property": "electric field gradients and quadrupole couplings", "method": {"name": "r²SCAN", "program": "dft", "known_error": "These runs use's own PAW data, which differ from the ground state's."}, "notes": ["The gradients are for atoms at rest. Vzz is the tensor's principal value of largest size. A coupling is the size of eQVzz/h, for the isotope's tabulated quadrupole moment Q (Stone, IAEA, INDC(NDS)-0833, 2021).", "Spin–orbit coupling is left out, which can move the gradients at and beside W and Ir. In our tests it moved some heavy elements' by next to nothing, and Bi's in Bi₂Se₃ by over half.", "We haven't compared a gradient at W with measurement, so the known error doesn't cover it."], "caution": "Some of these results are doubtful; see the notes after them.", "structure": {"cell": {"a": 5.467, "b": 9.51, "c": 4.362}, "sites": [["W", "4c", 0, 0.1685, 0.25], ["Rh", "8g", 0.2493, 0.9182, 0.25], ["Ir", "4c", 0, 0.6669, 0.25]], "relaxed_in": "r²SCAN", "starting_structure": "a calculated one from the Open Quantum Materials Database"}, "values": {"sites": {"W": {"Vzz_1e21_V_per_m2": -6.66, "asymmetry": 0.37}, "Rh": {"Vzz_1e21_V_per_m2": -1.83, "asymmetry": 0.94}, "Ir": {"Vzz_1e21_V_per_m2": -5.75, "asymmetry": 0.33, "Vzz_axis": "along c", "isotope": "191Ir", "quadrupole_coupling_size_MHz": 113, "highest_NQR_line_MHz": 57.7}}}, "ground_state": {"method": "r²SCAN", "program": "dft", "energy_above_hull_meV_per_atom": 3, "magnetic_order": "none"}, "notes_on_the_results": {"notes": ["By Löwdin's projections in the DFT code, Ir's d orbitals hold 7.87 electrons, and dxy + dx²−y² − (dxz + dyz)/2 − dz² is +0.03, with z along the axis of Vzz. These counts move charge from anions to cations, so they compare only between sites with like neighbours, and to about 0.03 electron. A positive imbalance makes Vzz more positive, but uneven p orbitals, which aren't counted, often outweigh it.", "The gradient at Ir is less sure than the known error says.", "At W and Rh, a coarser mesh of k-points may change the gradient by up to a quarter, or by 0.04 × 10²¹ V/m² where it is small.", "Where the asymmetry is near 1, Vzz's sign and axis say little."]}, "run_times": {"this_property": ["r²SCAN single point with electric field gradients (8 atoms, 3,510 k-points): 78 s on 4 vCPUs (Intel Xeon).", "r²SCAN single point with electric field gradients on a coarser k-mesh as a check (8 atoms, 1,728 k-points): 89 s on 4 vCPUs (Intel Xeon).", "r²SCAN single point (8 atoms, 864 k-points): 36 s on 4 vCPUs (Intel Xeon).", "Together these used 14 vCPU-minutes."]}}